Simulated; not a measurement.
{"formula": "GdCoOsSi2", "space_group": "I-4m2", "property": "magnetic ground state among collinear orders", "method": {"name": "r²SCAN", "program": "dft", "known_error": "On compounds whose moments are Gd's in our tests, it told rightly whether a magnet has a net moment or is an antiferromagnet in 74 of 88, and gave a net moment to 14 of the 68 antiferromagnets. Its competing phases and elements may have used any of our builds. Put on one zero, their energies agreed within 0.13 meV per atom in nine of ten, but about one magnetic run in fifty ended in another state."}, "notes": ["The moments are spins alone, and a site's is that within a sphere whose radius is about 0.4 of its atom's shortest bond.", "The values with spin–orbit coupling rest on a further run, with no atom moved and the spins started along c. All the others leave it out.", "Plain r²SCAN's moments in the antiferromagnetic metals that we tested were about right where the measured ones are large, but 1 to 2 μB too high where those are about 2 μB or less. Plain r²SCAN also gives moments, small or large, to many metals that have no magnetic order."], "caution": "Some of these results are doubtful; see the notes after them.", "structure": {"cell": {"a": 4.025, "c": 9.791}, "sites": [["Gd", "2a", 0, 0, 0], ["Co", "2c", 0, 0.5, 0.25], ["Os", "2d", 0, 0.5, 0.75], ["Si", "4e", 0, 0, 0.3706]], "relaxed_in": "r²SCAN", "starting_structure": "a calculated one from the Open Quantum Materials Database"}, "values": {"magnetic_order": "antiferromagnetic", "kind_of_order_is_decided_in_this_method": false, "net_moment_μB_per_formula_unit": 0.0, "site_moments_μB": {"Gd": [7.08, -7.08], "Co": [0.12, -0.12]}, "with_spin_orbit": {"sizes_of_spin_moments_μB": {"Gd": 7.05}}, "without_it_on_the_same_k_points": {"sizes_of_spin_moments_μB": {"Gd": 7.08}}, "list_of_orders": [{"order": "the ground state's order (spins opposed in half of the Gd–Gd pairs at 4.02 Å, half at 5.67 Å and all at 5.69 Å)", "energy_meV_per_magnetic_atom": -3.6}, {"order": "spins opposed in all of the Gd–Gd pairs at 4.02 Å, half at 5.67 Å and none at 5.69 Å", "energy_meV_per_magnetic_atom": -3.0}, {"order": "spins opposed in none of the Gd–Gd pairs at 4.02 Å, all at 5.67 Å and none at 5.69 Å", "energy_meV_per_magnetic_atom": -0.2}, {"order": "parallel spins", "energy_meV_per_magnetic_atom": 0}]}, "ground_state": {"method": "r²SCAN", "program": "dft", "energy_above_hull_meV_per_atom": 0}, "notes_on_the_results": {"notes": ["By their coarse meshes of k-points, the list's energies can be several meV off.", "The magnetic order is undecided, since the lowest states are too close to rank with confidence. One of them has a net moment of 7.2 μB per formula unit, and the values are for another. Spins are opposed in half of the Gd–Gd pairs at 4.03 Å and in half at 5.66 Å. The spins form alternating (101) layers, 3.7 Å apart.", "This is the lowest state found from four collinear starts. The list's distances and energies, per Gd, are from rougher runs with fewer k-points, on the structure relaxed from parallel spins. With the two compared states relaxed and with the full k-points, this state lies 3.2 meV per Gd below parallel spins."]}}